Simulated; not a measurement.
{"material": "amorphous SiO₂/largely crystalline HfO₂ with an oxide layer of 75% V and 25% Ge", "family": "dipole layers between amorphous silica and largely crystalline hafnia", "design": {"dopant": "Ge", "codopant": "V", "share": 75}, "added_cations_1e14_per_cm2": {"Ge": 1.81, "V": 5.44}, "method": "Learned potentials made this structure. NEP89 quenched the two films, and PET-MAD relaxed them, and then, with every mass set to 25 u, melted the middle of the stack at 5000 K, held it at 3200 K for 4.5 ps, cooled it to 1400 K in 9 ps and then to 100 K, and relaxed it. r²SCAN at 500 eV (PAW, Γ point, dipole correction) then relaxed it for up to 12 steps, towards 0.12 eV/Å. Atoms tagged 0 stayed where the potentials put them, and those tagged 2 moved as one body. The undoped stacks' and crystalline oxides' values were calculated beforehand in the DFT code, with the same PAW files. A threshold shift is the vacuum step of a blank, which is the same stack with a layer of HfO₂, less this stack's.", "check_against_measurements": "This method missed its check: for six elements, differences between mean shifts were 0.32 V off, where 0.25 was allowed and predicting no change gives 0.44. That supports a large change's direction, and not its size. The other quantities are unchecked. No measured shift was compared for Ge. No measured shift was compared for V.", "limits": "There is no silicon channel, gate metal or fixed charge, and the layer was put at the interface by hand. The potentials have no explicit long-range electrostatics. PET-MAD's energies favour large dipoles more than r²SCAN's do, so it probably exaggerates differences between layers. The slab's free faces can set its gap. The melt's height is fixed by an assumed volume for each oxide, which the added thickness mostly repeats.", "note": "This is one small glass. Its step scatters from glass to glass by 0.6 to 1.2 V, depending on the layer, so only the mean of many is a prediction. A state's shares are as the DFT code divides it among the atoms, and another division would give other shares.", "zero_of_the_shifts": "The blank only adds HfO₂ to HfO₂, which should shift nothing, yet its vacuum step lies 0.26 ± 0.05 V from that of the stack with no layer, for an unknown cause. So the zero of these shifts is unsure by about that much, and those from the blank were mostly more negative than the measured ones.", "threshold_shift_of_all_cells_V": {"mean": -0.283, "standard_error": 0.065, "cells": 126, "mean_from_the_stack_with_no_layer": -0.012}, "r2SCAN": {"vacuum_step_hafnia_less_silica_eV": -2.178, "slab_gap_eV": 2.018, "highest_filled_state_shares": {"Si": 0.0, "O": 0.95, "Hf": 0.04, "V": 0.01, "Ge": 0.0}, "lowest_empty_state_shares": {"Si": 0.0, "O": 0.25, "Hf": 0.03, "V": 0.71, "Ge": 0.0}, "threshold_shift_V": 0.246, "largest_force_left_eV_per_angstrom": 0.424, "dopants": {"Ge": {"effective_coordination_number": 3.96, "oxygen_bond_angstrom": 1.756, "share_of_its_oxygens_on_Si": 0.0, "share_of_its_oxygens_on_Hf": 0.75}, "V": {"effective_coordination_number": 3.79, "oxygen_bond_angstrom": 1.717, "share_of_its_oxygens_on_Si": 0.13, "share_of_its_oxygens_on_Hf": 0.57}}, "Si_O_Si_bridges": 46, "oxygens_on_one_Si": 4, "O_O_bonds": 0}, "structure_from_the_learned_potentials": {"cell_angstrom": [10.5, 10.5, 30.0], "elements": "Si O O O O Si Si O O O Si O Si O O Si Si O Si Si O O O O O O O Si O O Si O O O O O O O Si O Si Si O O Si O Si O O O O Si O O O O Si O O O Si O O Si O O Si O O Si Si Si O Hf Hf O O O O O O O O Hf O Hf O O O O O Hf O Hf O Hf O O O O O Hf Hf O O Hf Hf O O O O O Hf Hf O O O O Hf Hf O O O O Hf Hf O O O O Hf Hf O O Hf Hf O Hf Hf O O O Hf O O V O O V O Ge O O O O V O V O O Ge O O O O O O V V O O", "tags": "000001011011011100101010101100101100001101100101011011011110000110100100221222121111112221212121122121112212111222111122122112111222222112212211111111111111111111111111111", "positions_angstrom": [[2.89, 8.423, 5.885], [7.888, 6.806, 6.233], [8.286, 2.009, 7.212], [9.665, 8.575, 5.737], [4.387, 8.602, 5.31], [6.935, 2.16, 13.494], [6.776, 9.222, 8.767], [4.152, 3.447, 9.846], [10.356, 4.562, 12.532], [8.072, 8.752, 7.903], [0.357, 9.665, 12.344], [0.228, 5.801, 10.296], [1.938, 3.24, 6.952], [6.758, 8.286, 12.22], [9.489, 8.789, 12.383], [9.139, 5.716, 10.009], [1.843, 8.073, 8.426], [3.144, 2.26, 6.473], [8.285, 7.729, 12.198], [1.388, 6.0, 6.427], [7.253, 10.407, 9.8], [4.971, 0.527, 5.72], [3.847, 5.184, 15.15], [1.742, 9.541, 5.528], [8.53, 4.369, 10.659], [8.966, 5.626, 8.422], [8.459, 6.97, 10.776], [9.224, 3.549, 11.879], [0.643, 9.047, 7.885], [0.4, 2.81, 6.648], [0.37, 1.307, 10.247], [2.182, 4.626, 6.189], [4.146, 7.714, 11.667], [8.05, 3.202, 12.922], [7.006, 9.18, 5.475], [5.868, 2.868, 6.164], [1.496, 6.551, 7.958], [10.315, 5.756, 6.129], [2.526, 7.76, 11.54], [6.038, 8.114, 9.732], [8.16, 8.385, 6.308], [6.412, 0.576, 11.057], [0.543, 0.175, 13.581], [10.125, 0.452, 6.257], [8.85, 5.644, 6.798], [1.97, 1.668, 10.269], [0.329, 9.528, 6.347], [2.167, 8.065, 9.981], [4.987, 1.571, 8.224], [9.984, 2.3, 11.18], [1.935, 6.388, 12.166], [9.874, 1.693, 7.229], [0.235, 10.352, 10.883], [5.138, 10.085, 11.236], [2.157, 7.042, 5.45], [9.882, 3.447, 18.952], [5.487, 8.487, 11.222], [2.044, 4.082, 11.131], [8.222, 9.024, 15.024], [5.635, 9.435, 7.64], [4.702, 1.822, 6.631], [6.578, 3.609, 8.526], [3.113, 8.473, 7.502], [1.019, 5.212, 11.583], [6.108, 2.076, 10.596], [1.97, 3.516, 8.537], [2.574, 3.146, 9.97], [10.328, 1.296, 8.714], [8.047, 4.34, 6.334], [5.462, 2.714, 9.289], [7.188, 3.207, 7.056], [5.518, 9.542, 6.026], [3.565, 2.102, 22.863], [0.064, 0.632, 24.256], [1.804, 7.661, 19.203], [7.061, 2.102, 22.867], [5.31, 4.589, 24.632], [5.316, 7.03, 24.683], [5.702, 0.788, 20.158], [5.317, 9.839, 24.629], [7.216, 6.773, 15.941], [2.053, 6.822, 17.216], [5.533, 5.948, 20.635], [3.681, 10.412, 20.538], [6.959, 3.072, 19.05], [10.403, 4.541, 20.525], [0.062, 4.63, 22.675], [0.059, 7.353, 22.87], [0.07, 9.881, 22.671], [2.753, 3.176, 13.74], [1.817, 9.836, 24.626], [3.418, 4.964, 17.176], [3.562, 4.63, 22.677], [3.649, 4.545, 20.53], [0.063, 2.104, 22.869], [5.14, 7.506, 19.49], [6.095, 4.271, 16.515], [3.563, 7.351, 22.873], [8.811, 4.589, 24.631], [3.269, 6.3, 19.624], [7.067, 7.349, 22.864], [0.265, 10.099, 20.556], [9.01, 7.328, 19.233], [2.056, 3.976, 18.201], [1.817, 1.778, 24.679], [3.566, 0.632, 24.254], [7.289, 2.516, 16.654], [8.809, 7.034, 24.69], [8.892, 8.703, 20.978], [5.491, 2.904, 13.76], [8.732, 3.441, 21.148], [3.569, 9.876, 22.672], [7.063, 5.883, 24.259], [8.811, 3.219, 23.158], [5.29, 3.372, 21.043], [4.531, 3.949, 18.732], [9.508, 6.932, 17.163], [0.373, 6.247, 19.528], [7.062, 0.634, 24.258], [8.812, 8.469, 23.155], [1.912, 0.562, 21.016], [1.81, 4.586, 24.631], [8.817, 9.842, 24.623], [5.336, 8.868, 21.036], [7.118, 4.582, 20.521], [1.812, 8.467, 23.155], [1.684, 8.512, 21.024], [8.894, 0.685, 20.215], [7.344, 1.629, 14.961], [5.311, 1.782, 24.685], [5.312, 3.221, 23.157], [5.316, 8.467, 23.156], [1.807, 7.028, 24.685], [7.064, 9.879, 22.674], [0.058, 5.882, 24.261], [2.171, 2.011, 17.722], [3.563, 8.913, 19.134], [1.814, 3.22, 23.155], [3.56, 5.881, 24.262], [5.562, 1.667, 17.511], [8.811, 1.782, 24.684], [7.064, 4.627, 22.676], [7.215, 9.907, 20.56], [0.624, 1.004, 18.869], [4.96, 6.543, 17.579], [6.487, 5.808, 17.078], [3.516, 3.022, 16.336], [7.386, 5.777, 18.542], [0.596, 0.881, 15.216], [1.774, 8.886, 12.388], [9.523, 1.757, 18.876], [3.532, 1.517, 19.181], [1.812, 3.797, 20.991], [7.062, 8.412, 19.149], [2.105, 0.738, 16.091], [8.725, 7.553, 15.124], [0.391, 2.441, 16.676], [3.992, 3.532, 14.644], [8.691, 3.926, 16.057], [0.818, 5.028, 15.655], [0.555, 6.646, 16.326], [10.094, 10.485, 16.014], [10.375, 2.543, 14.304], [0.052, 7.644, 14.992], [8.448, 1.302, 17.624], [8.413, 6.795, 13.544], [0.072, 8.765, 18.968], [10.284, 3.599, 15.588], [5.384, 2.284, 19.039], [7.032, 0.84, 12.524], [8.69, 5.915, 20.634]]}, "structure_after_r2SCAN": {"cell_angstrom": [10.5, 10.5, 30.0], "elements": "Si O O O O Si Si O O O Si O Si O O Si Si O Si Si O O O O O O O Si O O Si O O O O O O O Si O Si Si O O Si O Si O O O O Si O O O O Si O O O Si O O Si O O Si O O Si Si Si O Hf Hf O O O O O O O O Hf O Hf O O O O O Hf O Hf O Hf O O O O O Hf Hf O O Hf Hf O O O O O Hf Hf O O O O Hf Hf O O O O Hf Hf O O O O Hf Hf O O Hf Hf O Hf Hf O O O Hf O O V O O V O Ge O O O O V O V O O Ge O O O O O O V V O O", "tags": "000001011011011100101010101100101100001101100101011011011110000110100100221222121111112221212121122121112212111222111122122112111222222112212211111111111111111111111111111", "positions_angstrom": [[2.89, 8.423, 5.885], [7.888, 6.806, 6.233], [8.286, 2.009, 7.212], [9.665, 8.575, 5.737], [4.387, 8.602, 5.31], [7.224, 1.95, 13.554], [6.776, 9.222, 8.767], [4.182, 3.434, 9.834], [10.487, 4.488, 12.575], [8.072, 8.752, 7.903], [0.457, 9.69, 12.326], [0.303, 5.675, 10.283], [1.938, 3.24, 6.952], [6.876, 8.206, 12.222], [9.573, 8.84, 12.513], [9.211, 5.738, 9.999], [1.843, 8.073, 8.426], [3.144, 2.26, 6.473], [8.432, 7.754, 12.119], [1.388, 6.0, 6.427], [7.283, 10.417, 9.759], [4.971, 0.527, 5.72], [4.072, 4.442, 15.403], [1.742, 9.541, 5.528], [8.536, 4.494, 10.799], [8.966, 5.626, 8.422], [8.677, 7.133, 10.646], [9.291, 3.57, 11.914], [0.643, 9.047, 7.885], [0.4, 2.81, 6.648], [0.381, 1.313, 10.232], [2.182, 4.626, 6.189], [4.217, 7.716, 11.686], [8.209, 3.134, 13.027], [7.006, 9.18, 5.475], [5.868, 2.868, 6.164], [1.496, 6.551, 7.958], [10.315, 5.756, 6.129], [2.599, 7.727, 11.518], [6.066, 8.128, 9.757], [8.16, 8.385, 6.308], [6.533, 0.572, 11.063], [0.802, 0.244, 13.485], [10.125, 0.452, 6.257], [8.85, 5.644, 6.798], [1.986, 1.646, 10.244], [0.329, 9.528, 6.347], [2.215, 8.043, 9.973], [4.987, 1.571, 8.224], [9.994, 2.34, 11.125], [2.013, 6.349, 12.129], [9.874, 1.693, 7.229], [0.248, 10.351, 10.87], [5.278, 10.081, 11.355], [2.157, 7.042, 5.45], [10.577, 2.698, 19.142], [5.576, 8.477, 11.268], [2.147, 4.017, 11.175], [8.297, 8.446, 15.232], [5.635, 9.435, 7.64], [4.702, 1.822, 6.631], [6.578, 3.609, 8.526], [3.113, 8.473, 7.502], [1.106, 5.144, 11.587], [6.129, 2.055, 10.621], [1.97, 3.516, 8.537], [2.608, 3.119, 9.952], [10.328, 1.296, 8.714], [8.047, 4.34, 6.334], [5.49, 2.69, 9.298], [7.188, 3.207, 7.056], [5.518, 9.542, 6.026], [4.319, 1.35, 23.053], [0.818, -0.12, 24.446], [2.587, 6.872, 19.302], [7.814, 1.35, 23.058], [6.064, 3.838, 24.823], [6.069, 6.279, 24.874], [6.297, -0.03, 20.418], [6.07, 9.087, 24.82], [8.051, 5.854, 15.907], [2.492, 6.266, 17.318], [6.174, 5.158, 20.857], [4.28, 9.496, 20.713], [7.502, 2.3, 19.172], [11.155, 3.768, 20.712], [0.815, 3.878, 22.866], [0.813, 6.601, 23.061], [0.824, 9.129, 22.862], [2.894, 2.32, 14.148], [2.571, 9.084, 24.817], [4.163, 4.17, 17.409], [4.316, 3.879, 22.868], [4.439, 3.838, 20.752], [0.816, 1.353, 23.06], [5.999, 6.685, 19.592], [6.447, 3.613, 16.819], [4.317, 6.599, 23.064], [9.564, 3.838, 24.822], [4.054, 5.376, 19.431], [7.821, 6.597, 23.055], [0.986, 9.412, 20.724], [9.792, 6.628, 19.56], [2.619, 3.234, 18.079], [2.571, 1.026, 24.87], [4.319, -0.12, 24.445], [7.747, 1.825, 16.886], [9.563, 6.282, 24.881], [9.635, 8.019, 21.224], [5.694, 2.492, 13.762], [9.444, 2.648, 21.331], [4.323, 9.124, 22.863], [7.817, 5.131, 24.45], [9.565, 2.468, 23.348], [6.023, 2.6, 21.251], [5.018, 2.96, 18.994], [10.178, 6.038, 17.739], [1.238, 5.566, 20.021], [7.816, -0.118, 24.449], [9.566, 7.718, 23.346], [2.606, -0.094, 21.174], [2.564, 3.834, 24.822], [9.571, 9.09, 24.814], [6.092, 8.018, 21.21], [7.827, 3.743, 20.68], [2.566, 7.715, 23.346], [2.62, 7.911, 21.153], [9.554, -0.065, 20.312], [7.664, 1.397, 15.007], [6.064, 1.031, 24.876], [6.066, 2.47, 23.348], [6.07, 7.716, 23.347], [2.56, 6.276, 24.876], [7.817, 9.127, 22.865], [0.812, 5.13, 24.452], [2.76, 1.244, 17.74], [4.388, 8.015, 19.261], [2.567, 2.468, 23.346], [4.314, 5.129, 24.453], [6.224, 0.712, 17.741], [9.565, 1.03, 24.875], [7.818, 3.875, 22.867], [7.91, 9.16, 20.767], [1.263, 0.263, 18.959], [5.764, 5.988, 17.535], [7.195, 5.091, 17.195], [4.28, 2.158, 16.469], [7.798, 5.085, 18.806], [0.978, 0.514, 15.241], [1.824, 8.833, 12.366], [10.157, 1.022, 18.966], [4.144, 0.546, 19.201], [2.576, 3.078, 21.153], [7.858, 7.687, 19.36], [2.497, 0.108, 16.062], [8.96, 7.061, 14.954], [0.938, 1.822, 16.758], [4.258, 2.817, 14.806], [9.065, 3.389, 16.71], [1.022, 4.545, 15.682], [0.932, 6.083, 16.541], [10.476, 9.969, 15.821], [10.376, 2.252, 14.588], [0.216, 7.136, 15.328], [9.082, 0.643, 17.68], [8.653, 6.622, 13.289], [0.869, 8.034, 19.212], [10.588, 3.108, 15.954], [5.925, 1.351, 19.245], [7.352, 0.758, 12.441], [9.401, 5.089, 20.763]]}, "run_times": ["melt and quench of 2 cells with the learned potential PET-MAD, 64 runs (171 atoms): 2,425 to 5,981 s each on 4 vCPUs (AMD EPYC, Intel Xeon).", "r²SCAN relaxation, 128 runs (171 atoms): 120 to 1,253 s each on 16 vCPUs (AMD EPYC, Intel Xeon).", "HSE06 single point, 4 runs (171 atoms): 640 to 1,909 s each on 16 vCPUs (AMD EPYC, Intel Xeon)."]}